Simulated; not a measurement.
{"what": "The passage of one Rh atom through graphene with a four-atom hole (one C and its three neighbours).", "series": ["Metals through graphene with a four-atom hole (one C and its three neighbours) (the metal changes)", "Rh through openings in graphene (the opening changes)"], "method": "Plane-wave PAW DFT in our DFT code, with a smooth cutoff about 450 eV, Gaussian smearing of 0.05 eV, a dipole correction and a search for lower electronic states at each minimum and top. Structures, and every value that names no other method, are from r²SCAN+rVV10 on a shifted 2×2 k-mesh, at its own lattice constant. The values of HSE06+rVV10, rev-vdW-DF2, RPBE are single points at those structures, and not their own minima or saddles. HSE06's rVV10 has our DFT code's own fitted damping. RPBE has no dispersion. Each value under energies includes the change that r²SCAN+rVV10 gave on a shifted 4×4 k-mesh. The periodic cell is neutral, with one guest, and the sheet free-standing, with no substrate, metal film or field. Energies are static, with no zero-point or thermal terms, and with collinear spin and no spin–orbit coupling.", "search": "The learned potential PET-MAD-S 1.6 proposed the structures: it dropped the atom on up to ten spots of each face (or of one, where they're alike) and put it at 16 random places in the sheet, all within 3.0 Å of the defect's middle. The minima and tops given here were then relaxed in r²SCAN+rVV10, with every atom free and the cell fixed, the tops by a climbing elastic band. The atom was also dropped into the widest channel, and straight over the potential's best landing, in r²SCAN+rVV10 itself. The path is the lowest over all those hops, which may be joined through copies by symmetry. Hops that looked far lower than the highest weren't climbed. No path was tried on which the atom stays behind in place of one of the sheet's, so a lower route may exist.", "lab_check": "The barriers are unchecked, as we found no measured one for a metal's passage through a known opening. Against related measurements, mostly on supported sheets or bulk crystals, r²SCAN+rVV10 missed two of our marks. Taking a top under the free atom's energy plus 0.3 eV as passable, it gave 4 of 5 reported outcomes (3 of them inferred with DFT's help), but not the only one that was blocked, Au at bilayer silica. For K on graphene it gave a binding 46% (0.46 eV) stronger, and a height just over 7% lower, than those on graphite, against marks of 25% and 7%. It met our marks on 6 bond lengths in graphene's holes (1.2% off on average; 4 are EXAFS fits of N-doped carbon powders) and on adatoms' sites and magnetism (5 of 6 right, but not Co's site).", "known_errors": "The search can miss a lower path or minimum. A second one, with other random starts and twice the effort, moved 5 of 58 random cases' barriers by over 0.1 eV: one down by 0.4 eV (53%), and four up by 8 to 14%. Another learned potential led DFT to a barrier over 0.1 eV lower in 2 of 27 (by 4 to 5%), and to such a deeper minimum in 1 of 28 (by 7% of its binding). Cells about twice as large moved 10 barriers by 0.05 eV on average (1.5% of their mean, but 45% of the smallest), and their binding energies by up to 7%, though the cases that depend most on the k-mesh weren't among them. In 4 cases VASP, on the same structures, differed by up to 0.02 eV in the barrier (at most 8%) and up to 0.13 eV in the binding energy (29% of that one).", "definitions": "A minimum counts if the guest has pulled none of the sheet's atoms from its place and lies within 3.8 Å of the defect's axis, or else only where no other was found. A landing is the lowest such one that an atom dropped from that side relaxed into, which can lie within the sheet, or at which the proposed paths stopped at over 0.5 Å from the middle on that side, if the way from there has the same top. A barrier is the path's top over that landing, so it leaves out the energy to get away again afterwards. The binding energy is the free atom's and the empty sheet's, less that of the deepest minimum that counts, which needn't lie on the path. A height is over the sheet's middle plane, as that lies about the atom. The solid metal is fcc Rh.", "empty_sheet": {"cell": "C68", "unstrained_lattice_constant_A": 2.455, "faces_are_alike": true, "widest_straight_channel_radius_to_the_nuclei_A": 2.25, "buckling_A": 0.0, "cell_moment_muB": {"r²SCAN+rVV10": 1.0, "HSE06+rVV10": 1.0, "rev-vdW-DF2": 0.0, "RPBE": 0.0}, "about_the_moments": "On the finer k-mesh r²SCAN+rVV10 gives the cell 1.22 μB, so these moments, and the splitting of any levels, come partly from the coarser one.", "work_function_of_the_upper_face_eV": 4.84, "about": "This is the lowest form that was found from starts near the plain cut. One whose atoms have hopped to other sites could be lower.", "largest_move_as_the_opening_relaxed_A": 0.43}, "free_atom_moment_muB": {"r²SCAN+rVV10": 3.0, "HSE06+rVV10": 3.0, "rev-vdW-DF2": 3.0, "RPBE": 3.0}, "outcome": "From above the atom relaxes as far as it does from below, so no barrier was found on the way in. What holds it back is the depth of its minimum. Another drop stopped further out, at a height of 1.8 Å and 2.7 eV higher in r²SCAN+rVV10, and the hop in from there wasn't climbed. In r²SCAN+rVV10 the opening holds the atom 3.9 eV more tightly than the perfect sheet does, so getting away costs more than passing.", "energies": {"barrier_from_above_eV": {"r²SCAN+rVV10": 0.0}, "binding_energy_eV": {"r²SCAN+rVV10": 5.31, "HSE06+rVV10": 4.86, "rev-vdW-DF2": 5.39, "RPBE": 4.06}, "deepest_minimum_over_the_solid_metal_eV": {"r²SCAN+rVV10": 0.47}, "deepest_minimum_over_an_adatom_on_the_perfect_sheet_eV": {"r²SCAN+rVV10": -3.92, "HSE06+rVV10": -3.59, "rev-vdW-DF2": -3.62, "RPBE": -3.16}}, "agreement": {"binding_energy": "The 4 functionals span 1.33 eV (25% of r²SCAN+rVV10's value), and agree on the sign."}, "landing_from_above": {"height_A": 0.0, "nearest_neighbours_A": {"C": [2.03, 2.04, 2.24, 2.25]}, "guest_hirshfeld_moment_muB": 0.0, "guest_bader_charge_e": 0.52, "sheet_bonds_opened": ["C–C from 1.74 to 2.44 Å", "C–C from 1.73 to 2.44 Å"], "largest_move_of_a_sheet_atom_A": 0.61, "cell_moment_muB": {"r²SCAN+rVV10": 0.0, "HSE06+rVV10": 0.0, "rev-vdW-DF2": 0.0, "RPBE": 0.0}, "about_the_moments": "On the finer k-mesh r²SCAN+rVV10 gives the cell 0.49 μB, so these moments, and the splitting of any levels, come partly from the coarser one.", "work_function_of_the_upper_face_eV": 4.84}, "structures": {"about": "Cartesian positions in Å, from r²SCAN+rVV10, of the guest and of 24 of the sheet's atoms about its way.", "cell": [[14.728, 0.0, 0.0], [-7.364, 12.755, 0.0], [0.0, 0.0, 14.0]], "empty": ["C -0.87 2.08 0.00", "C -1.16 3.49 0.00", "C 1.37 -1.79 0.00", "C 2.44 -2.75 0.00", "C 2.23 -0.29 0.00", "C 3.61 -0.74 0.00", "C 0.87 2.08 0.00", "C 2.08 1.20 0.00", "C 0.00 4.28 0.00", "C 1.16 3.49 0.00", "C 3.71 -2.14 0.00", "C 4.84 -0.02 0.00", "C 3.50 2.02 0.00", "C 2.41 4.20 0.00", "C 3.61 3.46 0.00", "C -3.61 -0.74 0.00", "C -3.71 -2.14 0.00", "C -2.44 -2.76 0.00", "C -2.24 -0.28 0.00", "C -3.50 2.02 0.00", "C -2.09 1.21 0.00", "C 0.00 -4.04 0.00", "C -1.37 -1.79 0.00", "C 0.00 -2.41 0.00"], "landing_from_above": ["Rh 0.44 0.26 0.01", "C -1.08 1.91 0.00", "C -1.16 3.37 0.00", "C 1.11 -1.89 0.00", "C 2.34 -2.69 0.00", "C 2.47 0.13 0.02", "C 3.65 -0.65 0.02", "C 1.35 2.08 0.02", "C 2.61 1.51 0.02", "C 0.02 4.17 0.01", "C 1.26 3.48 0.02", "C 3.62 -2.07 0.02", "C 4.91 0.04 0.02", "C 3.81 2.20 0.02", "C 2.49 4.24 0.01", "C 3.75 3.60 0.01", "C -3.70 -0.81 -0.02", "C -3.81 -2.20 -0.02", "C -2.55 -2.80 -0.02", "C -2.36 -0.36 -0.02", "C -3.57 1.98 -0.01", "C -2.28 1.15 -0.01", "C -0.07 -4.08 -0.02", "C -1.49 -1.86 -0.02", "C -0.14 -2.56 -0.01"]}, "run_times": ["relaxation with r²SCAN+rVV10 in our DFT code (2 atoms): 4 s on 8 vCPUs (AMD EPYC).", "starting structures, relaxed by the learned potential PET-MAD-S 1.6 (68 atoms): 57 s on 4 vCPUs (AMD EPYC).", "r²SCAN+rVV10 relaxations in our DFT code, with searches for lower electronic states, 24 runs (68 to 69 atoms): 73 to 1,259 s each on 16 vCPUs (AMD EPYC, Intel Xeon).", "a search for resting places and paths, by the learned potential PET-MAD-S 1.6 (69 atoms): 123 s on 8 vCPUs (AMD EPYC).", "single points in our DFT code, with searches for lower electronic states, by r²SCAN+rVV10, rev-vdW-DF2, RPBE, 3 runs (1 to 69 atoms): 60 to 450 s each on 16 vCPUs (AMD EPYC).", "HSE06+rVV10 single point in our DFT code, started from r²SCAN+rVV10's, with searches for lower electronic states, 3 runs (1 to 69 atoms): 14 to 51 s each on one H200.", "r²SCAN+rVV10 relaxation of the solid metal in our DFT code (1 atoms): 10 s on 8 vCPUs (AMD EPYC)."]}